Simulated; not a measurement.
{"formula": "GaAlSb2", "space_group": "P-4m2", "property": "a dopant's or impurity's charge states, levels and formation energy", "of": {"defect": "interstitial Si"}, "series": ["Guests between the atoms in GaAlSb2 (P-4m2)", "Si between the atoms in different crystals"], "results": {"r²SCAN+rVV10": {"method": {"name": "r²SCAN+rVV10 supercell at one k-point, searched from several starting structures in PBEsol, with more supplied afterwards, corrected for its size, and set against HSE06's band edges, with the energies of the states that are stable or nearly so from a larger supercell of 96 atoms at four k-points", "program": "VASP 6.6.1 for the supercells and the alignment of the band edges, and our DFT code for the host's permittivities, gap in HSE06 and competing phases, with our own scripts for the search, the relaxations and the size correction", "known_error": "As it's run here, against 10 measured levels of interstitials (all in Si or Ge), this method was 0.08 eV off on average, or 7% of the gap (18% at worst), where guessing mid-gap is 27% off. Any that it didn't find in the gap (2) count as at its edge. That passed our mark. The tests of the method as it's run here weren't blind: the calculation, and our rules for which values count, were refined after results on those cases had been seen, though nothing was fitted to them. Formation energies were checked only for 8 interstitial 3d metals in Si, and were 0.43 eV (16%) from measured ones on average, and mostly too low.", "formation_energies": "They are VASP's, all lowered by 0.03 eV, which is our DFT code's difference from it on single points at a charge of +2, each with its own elements. That is because VASP's PAW files here are lighter."}, "values": {"host_band_gap_in_HSE06_eV": 1.09, "stable_charges": [2, 0, -1, -2], "transition_levels": [{"charges": "+2/0", "above_valence_band_eV": 0.79, "below_conduction_band_eV": 0.3}, {"charges": "0/-1", "above_valence_band_eV": 0.96, "below_conduction_band_eV": 0.13}, {"charges": "-1/-2", "above_valence_band_eV": 1.0, "below_conduction_band_eV": 0.09}], "formation_energy_with_fermi_level_at_valence_band_top_eV": {"+2": 1.74, "+1": 2.77, "0": 3.32, "-1": 4.28, "-2": 5.29}, "formation_energy_with_fermi_level_in_mid_gap_eV": 2.83, "growth_for_these_energies": {"favours_the_defect": "most", "chemical_potentials_from_elements_at_0_K_eV": {"Si": 0.0}, "in_equilibrium_with": ["elemental Si"]}, "unpaired_electrons": {"+2": 0, "0": 0, "-1": 1, "-2": 0}}, "bader_charges": {"method": "Bader's partition of r²SCAN+rVV10's density in our DFT code, on VASP's structures and spins, in units of e. They are usually much smaller than formal charges.", "by_the_cell's_charge": {"+2": {"guest": 0.17, "nearest_neighbours": [{"element": "Ga", "count": 1, "mean_charge": 0.13, "in_the_perfect_crystal": 0.4}, {"element": "Sb", "count": 4, "mean_charge": -0.92, "in_the_perfect_crystal": -1.12}]}, "0": {"guest": -0.14, "nearest_neighbours": [{"element": "Ga", "count": 1, "mean_charge": 0.23, "in_the_perfect_crystal": 0.4}, {"element": "Sb", "count": 2, "mean_charge": -1.07, "in_the_perfect_crystal": -1.12}]}, "−1": {"guest": -0.85, "nearest_neighbours": [{"element": "Ga", "count": 1, "in_the_perfect_crystal": 0.4}, {"element": "Al", "count": 2, "mean_charge": 1.87, "in_the_perfect_crystal": 1.84}, {"element": "Sb", "count": 1, "mean_charge": -0.71, "in_the_perfect_crystal": -1.12}]}, "−2": {"guest": -1.21, "nearest_neighbours": [{"element": "Ga", "count": 2, "mean_charge": 0.26, "in_the_perfect_crystal": 0.4}, {"element": "Al", "count": 2, "mean_charge": 1.81, "in_the_perfect_crystal": 1.84}]}}}, "second_code": {"method": "Our DFT code repeated the stable states in r²SCAN+rVV10 as single points on VASP's structures and spins, with its own PAW files and its own energies of the elements. It then searched each for a lower electronic state, with the spin free and the atoms held. The structures, the band edges, any change in a larger supercell and any hydrogen-like estimate are taken from the first calculation, so those aren't checked.", "levels_above_valence_band": {"(+2/0)": {"VASP_eV": 0.79, "dft_eV": 0.8, "difference_as_percent_of_the_gap": 0.5}, "(0/−1)": {"VASP_eV": 0.96, "dft_eV": 0.99, "difference_as_percent_of_the_gap": 2.5}, "(−1/−2)": {"VASP_eV": 1.0, "dft_eV": 1.02, "difference_as_percent_of_the_gap": 1.8}}, "formation_energy_from_the_elements_in_mid_gap": {"VASP_eV": 2.86, "dft_eV": 2.83, "difference_as_percent": -1.0}, "search_by_charge": {"+2": "It found no state more than 0.05 eV lower.", "0": "It found no state more than 0.05 eV lower.", "−1": "It found no state more than 0.05 eV lower.", "−2": "It found no state more than 0.05 eV lower."}}, "g0w0": {"method": "Our DFT code ran G₀W₀ from r²SCAN, without spin–orbit coupling, on the host's own cell, with a k-mesh of 5×5×3, and on the defect's closed shells, with the supercell's 48 sites and one k-point. A closed shell's quasiparticle gives the level with the atoms held, and our own code corrects that for the cell's size, taking its charge as a point. VASP's energy of the relaxation that follows is added where an electron leaves, and subtracted where one arrives. A level that takes several electrons at once is the mean of its steps. These levels weren't converged in the cell's size or checked against measurements, and a d or f level can depend strongly on the functional from which G₀W₀ starts.", "host's_gap_eV": 1.2, "levels": {"(+2/0)": {"r²SCAN+rVV10's_level_as_percent_of_HSE06's_gap": 72, "G₀W₀'s_level_above_its_valence_band_eV": 0.82, "as_percent_of_its_gap": 68, "steps": [{"from_charge": 2, "to_charge": 1, "change_in_a_larger_supercell_eV": 0.1, "doubt": "The guest has a host atom's site at a charge of +2 but not at +1, so this relaxation energy includes that rearrangement."}, {"from_charge": 0, "to_charge": 1, "change_in_a_larger_supercell_eV": 0.06}]}, "(0/−1)": {"r²SCAN+rVV10's_level_as_percent_of_HSE06's_gap": 88, "G₀W₀'s_level_above_its_valence_band_eV": 1.08, "as_percent_of_its_gap": 89, "steps": [{"from_charge": 0, "to_charge": -1, "doubt": "Relaxed from its copy nearest the initial structure, the final state lies 0.18 eV higher in this supercell, so the relaxation energy is unsure by at least that difference.", "change_in_a_larger_supercell_eV": -0.01}]}}}}, "HSE06": {"method": {"name": "HSE06 supercell at one k-point, with the atoms relaxed from where r²SCAN+rVV10 left them after a search in PBEsol, and from the structures that were supplied afterwards, and corrected for its size, with r²SCAN+rVV10's changes of energy in a larger supercell of 96 atoms at four k-points", "program": "Our DFT code, after the semilocal runs in VASP 6.6.1, with our own scripts for the search, the relaxations and the size correction", "known_error": "As it's run here, against 9 measured levels of interstitials (all in Si or Ge), this method was 0.13 eV off on average, or 12% of the gap (28% at worst), where guessing mid-gap is 26% off. Any that it didn't find in the gap (2) count as at its edge. That missed our pass mark, since it lacked over a fifth of the levels. It gave no value for 1 more. The tests of the method as it's run here weren't blind: the calculation, and our rules for which values count, were refined after results on those cases had been seen, though nothing was fitted to them."}, "values": {"host_band_gap_eV": 1.09, "stable_charges": [2, 0, -2], "further_charges_may_be_stable": true, "transition_levels": [{"charges": "+2/0", "above_valence_band_eV": 0.77, "below_conduction_band_eV": 0.32}, {"charges": "0/-2", "above_valence_band_eV": 1.0, "below_conduction_band_eV": 0.09}]}}, "DD-RSH-CAM": {"method": {"name": "DD-RSH-CAM supercell at one k-point, with the atoms relaxed from where r²SCAN+rVV10 left them after a search in PBEsol, and from the structures that were supplied afterwards, and corrected for its size, with r²SCAN+rVV10's changes of energy in a larger supercell of 96 atoms at four k-points", "program": "Our DFT code, after the semilocal runs in VASP 6.6.1, with our own scripts for the search, the relaxations and the size correction", "known_error": "As it's run here, against 9 measured levels of interstitials (all in Si or Ge), this method was 0.23 eV off on average, or 20% of the gap (54% at worst), and mostly too high, where guessing mid-gap is 26% off. Any that it didn't find in the gap (2) count as at its edge. That missed our pass mark, since it lacked over a fifth of the levels. It gave no value for 1 more. The tests of the method as it's run here weren't blind: the calculation, and our rules for which values count, were refined after results on those cases had been seen, though nothing was fitted to them."}, "values": {"host_band_gap_eV": 1.16, "stable_charges": [2, 0, -2], "further_charges_may_be_stable": true, "transition_levels": [{"charges": "+2/0", "above_valence_band_eV": 0.8, "below_conduction_band_eV": 0.36}, {"charges": "0/-2", "above_valence_band_eV": 1.0, "below_conduction_band_eV": 0.16}]}}}, "formation_energy_from_the_elements_in_mid_gap": {"about": "The guest comes from its element at 0 K, and any atom that it replaces returns to its own, so no compound limits their chemical potentials. The Fermi level is in the middle of HSE06's gap, and each method has its own lowest charge there. The elements have r²SCAN's structures and magnetic orders in each method, but for weak moments and moves worth under 0.05 eV, and any change that r²SCAN found in a larger supercell is added in each. Unless it's noted otherwise, the r²SCAN and rev-vdW-DF2 values are VASP's, shifted by our DFT code's difference from it on single points in r²SCAN. The HSE06 value comes from the same code and supercells as its levels, with no dispersion forces. The rev-vdW-DF2 value comes from single points in VASP on r²SCAN's structures and spins, at each charge within 0.5 eV of the lowest in r²SCAN. HSE06's and rev-vdW-DF2's formation energies haven't been checked against measurements.", "r²SCAN+rVV10": {"program": "VASP, shifted towards our DFT code", "charge": 2, "energy_eV": 2.83}, "HSE06": {"program": "our DFT code", "charge": 2, "energy_eV": 2.94, "by_charge_with_fermi_level_at_valence_band_top_eV": {"+2": 1.85, "0": 3.4, "−2": 5.4}}, "rev-vdW-DF2": {"program": "VASP, shifted towards our DFT code", "charge": 2, "energy_eV": 2.49}, "agreement": {"on_the_sign": "they agree", "spread_eV": 0.45, "spread_as_percent_of_the_mean_size": 16}}, "explaining_quantities": {"about": "These are for the first supercell, and the charges that came out stable, except those whose energy is only an estimate. Each functional relaxes from the last one's structure, and stops once it's predicted to gain under 8 meV more (16 in r²SCAN, after its first step), so distances may be a few hundredths of an Å off its own minimum, or still the last one's. One k-point can split bonds that should be equal, by as much as 6% for a soft centre in a narrow gap, and so a splitting of that size doesn't show a real distortion. A guest's move off its site may be false too. Orbitals are Kohn–Sham ones at the supercell's one k-point, which misses the band edges, and count from that functional's own valence-band top with no correction for the cell's charge, so they aren't transition levels. The nearest atoms needn't all be bonded.", "host_band_edges_on_r²SCAN+rVV10's_structure_with_the_mean_potentials_aligned": {"r²SCAN+rVV10": {"valence_band_top_eV": 0.0, "conduction_band_bottom_eV": 0.73}, "HSE06": {"valence_band_top_eV": -0.23, "conduction_band_bottom_eV": 0.86}}, "host_static_permittivity_in_r²SCAN_principal_values": [13.6, 13.6, 13.6], "r²SCAN+rVV10": {"moments_and_shares": "within VASP's atomic spheres", "by_charge": {"+2": {"no_atom_moved_in_this_functional": true, "nearest_atoms_Å": {"Sb": [2.64, 2.65, 2.66, 2.67], "Ga": [2.76]}, "largest_move_of_a_host_atom_Å": 2.74, "the_cell's_moment_μB": 0, "highest_filled_orbital": {"percent_on_the_guest": 0}, "lowest_empty_orbital": {"eV": 1.03, "percent_on_the_guest": 17}}, "0": {"nearest_atoms_Å": {"Ga": [2.34], "Sb": [2.6, 2.67], "Al": [2.88]}, "largest_move_of_a_host_atom_Å": 0.65, "the_cell's_moment_μB": 0, "highest_filled_orbital": {"eV": 0.12, "percent_on_the_guest": 17}, "lowest_empty_orbital": {"eV": 1.28, "percent_on_the_guest": 5}}, "-1": {"nearest_atoms_Å": {"Ga": [2.36], "Al": [2.55, 2.57], "Sb": [2.67]}, "largest_move_of_a_host_atom_Å": 1.45, "the_cell's_moment_μB": 1, "moment_on_the_guest_μB": 0.1, "highest_filled_orbital": {"percent_on_the_guest": 17}, "lowest_empty_orbital": {"eV": 0.76, "percent_on_the_guest": 18}}, "-2": {"no_atom_moved_in_this_functional": true, "nearest_atoms_Å": {"Ga": [2.36, 2.45], "Al": [2.45, 2.47]}, "largest_move_of_a_host_atom_Å": 2.88, "the_cell's_moment_μB": 0, "highest_filled_orbital": {"percent_on_the_guest": 2}, "lowest_empty_orbital": {"eV": 1.51, "percent_on_the_guest": 0}}}}, "HSE06": {"moments_and_shares": "Hirshfeld's and Voronoi's, in our DFT code", "by_charge": {"+2": {"nearest_atoms_Å": {"Sb": [2.62, 2.64, 2.65, 2.66], "Ga": [2.77]}, "largest_move_of_a_host_atom_Å": 2.74, "the_cell's_moment_μB": 0, "highest_filled_orbital": {"eV": -0.31, "percent_on_the_guest": 1}, "lowest_empty_orbital": {"eV": 1.41, "percent_on_the_guest": 12}}, "0": {"nearest_atoms_Å": {"Ga": [2.34], "Sb": [2.59, 2.66], "Al": [2.9]}, "largest_move_of_a_host_atom_Å": 0.66, "the_cell's_moment_μB": 0, "highest_filled_orbital": {"eV": 0.13, "percent_on_the_guest": 18}, "lowest_empty_orbital": {"eV": 1.66, "percent_on_the_guest": 5}}, "-2": {"nearest_atoms_Å": {"Ga": [2.37, 2.45], "Al": [2.45, 2.47]}, "largest_move_of_a_host_atom_Å": 2.88, "the_cell's_moment_μB": 0, "highest_filled_orbital": {"eV": 0.33, "percent_on_the_guest": 2}, "lowest_empty_orbital": {"eV": 1.89, "percent_on_the_guest": 1}}}}, "DD-RSH-CAM": {"moments_and_shares": "Hirshfeld's and Voronoi's, in our DFT code", "by_charge": {"+2": {"nearest_atoms_Å": {"Sb": [2.62, 2.64, 2.65, 2.66], "Ga": [2.77]}, "largest_move_of_a_host_atom_Å": 2.74, "the_cell's_moment_μB": 0, "highest_filled_orbital": {"eV": -0.3, "percent_on_the_guest": 1}, "lowest_empty_orbital": {"eV": 1.41, "percent_on_the_guest": 12}}, "0": {"nearest_atoms_Å": {"Ga": [2.35], "Sb": [2.59, 2.66], "Al": [2.89]}, "largest_move_of_a_host_atom_Å": 0.65, "the_cell's_moment_μB": 0, "highest_filled_orbital": {"eV": 0.16}, "lowest_empty_orbital": {"eV": 1.65, "percent_on_the_guest": 5}}, "-2": {"nearest_atoms_Å": {"Ga": [2.37, 2.46], "Al": [2.45, 2.46]}, "largest_move_of_a_host_atom_Å": 2.88, "the_cell's_moment_μB": 0, "highest_filled_orbital": {"eV": 0.33, "percent_on_the_guest": 2}, "lowest_empty_orbital": {"eV": 1.89, "percent_on_the_guest": 1}}}}}, "structure": {"host": {"relaxed_in": "r²SCAN+rVV10", "relaxed_by": "our DFT code", "cell": {"a": 4.338, "c": 6.129}, "sites": [["Ga", "1a", 0, 0, 0], ["Al", "1c", 0.5, 0.5, 0.5], ["Sb", "2g", 0, 0.5, 0.2487]], "starting_structure": "an ordered model of a disordered alloy, made by putting other elements into a structure from the Materials Project or the Crystallography Open Database and relaxing it with the learned potential PET-OMat"}, "defect_in_r²SCAN+rVV10": {"supercell_vectors_Å": [[-4.338, -8.677, -6.129], [4.338, -8.677, 6.129], [-8.677, 4.338, 6.129]], "the_16_nearest_atoms_from_the_guest_by_charge_Å": {"+2": [["Sb", -2.17, 0.01, -1.49], ["Sb", -0.01, 2.17, 1.52], ["Sb", -0.01, -2.18, 1.52], ["Sb", 2.19, 0.02, -1.53], ["Ga", 2.29, 0.0, 1.56], ["Al", -2.14, -2.16, -3.05], ["Al", -2.15, 2.18, -3.05], ["Al", 2.15, -2.19, -3.05], ["Ga", -4.34, 0.01, 0.08], ["Al", -2.18, 2.13, 3.09], ["Al", 2.17, 2.23, -3.06], ["Al", -2.19, -2.15, 3.11], ["Ga", 0.01, -4.37, 0.0], ["Ga", 0.03, 4.38, -0.01], ["Al", 2.19, -2.23, 3.15], ["Al", 2.18, 2.23, 3.15]], "0": [["Ga", 0.8, 2.08, 0.73], ["Sb", 0.13, -0.75, 2.48], ["Sb", -2.01, 1.67, -0.55], ["Al", -1.88, -0.5, -2.12], ["Al", 2.25, -0.31, -1.91], ["Ga", 0.31, -2.93, 1.0], ["Sb", -1.81, -2.7, -0.6], ["Sb", 2.46, -2.59, -0.55], ["Sb", 2.89, 2.03, -0.81], ["Sb", 0.27, -0.42, -3.69], ["Al", -2.0, -0.52, 4.02], ["Al", 2.42, -0.49, 3.87], ["Ga", -4.16, 1.74, 1.0], ["Sb", 0.28, 3.95, 2.42], ["Al", -1.78, 3.8, -2.15], ["Sb", -4.1, -0.49, 2.42]], "-1": [["Ga", -0.01, -0.8, -2.22], ["Al", -2.09, 1.15, 0.88], ["Al", 2.09, 1.24, 0.83], ["Sb", 0.0, 2.66, -0.19], ["Sb", -0.05, -3.06, -0.73], ["Sb", 2.17, -0.85, 2.45], ["Sb", -2.27, -0.94, 2.51], ["Al", 2.07, -2.99, 0.87], ["Al", -2.18, -3.06, 0.89], ["Ga", -0.03, -0.87, 3.95], ["Sb", 2.18, -0.86, -3.71], ["Sb", -2.18, -0.9, -3.71], ["Sb", -4.28, 1.27, -0.65], ["Ga", 0.04, 3.78, -2.49], ["Sb", 4.28, 1.3, -0.66], ["Sb", -2.21, 3.39, 2.41]], "-2": [["Ga", 0.01, 1.97, -1.31], ["Al", 1.99, -0.2, 1.4], ["Ga", -0.01, -1.7, -1.76], ["Al", -1.98, -0.14, 1.46], ["Sb", 0.01, -2.94, 0.47], ["Sb", 2.08, 1.96, 2.99], ["Sb", -2.08, 2.15, -2.91], ["Sb", 0.02, 4.19, 0.07], ["Sb", 2.11, 2.08, -2.98], ["Sb", -2.17, 2.02, 3.07], ["Sb", -4.29, -0.08, 0.05], ["Sb", 4.32, -0.12, 0.04], ["Sb", -2.22, -2.18, -3.07], ["Sb", 2.2, -2.22, -3.1], ["Sb", 2.23, -2.25, 3.14], ["Sb", -2.23, -2.25, 3.14]]}}}, "notes": {"on all the methods": ["Charges from +4 to −2 were calculated, in a supercell of 48 atoms whose images lie 11.5 Å apart. There, at one mean-value k-point, away from Γ, VASP relaxed 202 defect structures with PBEsol, and then, with r²SCAN+rVV10, the best at each charge that the defect held. A relaxation stops, often at its first step in the second functional, once it is predicted to gain under 4 meV more in the first or 8 meV in the second (16 after its first step), and that gain is counted. One that runs out of steps may have up to 50 meV left. The size correction (after Kumagai and Oba) uses a static permittivity of 13.6. Of the structures in PBEsol, 120 began from random places, at charges of +2, +1, 0, −1 and −2. An earlier best structure at each such charge was also relaxed further in PBEsol, towards a tolerance of 0.2 meV. Where PBEsol left other forms near the best there, the lowest few were relaxed in r²SCAN+rVV10 too. Last, eleven in PBEsol began from the best structure of a nearby charge. That stage, with its finds carried to nearby charges, lowered the first supercell's own state by 0.26 eV at 0. After all that, two more structures were supplied, since other runs of ours suggested a lower state or a further stable charge. At −2 there was one that we had reached by relaxations, at this charge or others, from a starting structure with the guest in a host atom's place and that atom beside it. At +2 there was one that we had reached by relaxations, at this charge or others, from a structure that our searches by DFT had found for another guest in this crystal. Each was relaxed in r²SCAN+rVV10 in the first supercell and, if it was sound there, in the larger one, which decides. That lowered r²SCAN+rVV10's own state by 0.28 eV at +2 and 0.15 eV at −2. Each form that we had reached so was also tried in PBEsol at any nearby charge where it seemed promising, and only the best were supplied.", "But for what was supplied, only its likeliest places and some random ones were calculated, so a lower one may have been missed.", "A guest that takes a host atom's site, and leaves that atom between the others, can count as this defect too, but the search often misses such forms. The values aren't compared with those of the two as separate defects, which may cost less.", "At a charge of +2 it has in effect taken one Ga's site in the first supercell, so the atom without a site is the host's.", "At a charge of −2 it has in effect taken one Sb's site in the first supercell, so the atom without a site is the host's.", "Only the nearest neighbours are listed, so longer bonds may be left out.", "Every value leaves out spin–orbit coupling, which in r²SCAN+rVV10 narrows the host's gap by 0.21 eV (28%).", "The host was relaxed with its symmetry kept. On a coarser k-mesh that both codes took, VASP's gap with the supercell's PAW files differs from our DFT code's in HSE06 by +0.032 eV (+2.9%), and in DD-RSH-CAM by +0.132 eV (+11.2%). The conduction-band bottom is set by our DFT code's gap, so depths below it from VASP's cells would change by as much against VASP's own.", "DD-RSH-CAM's share of exact exchange comes from the electronic permittivity in r²SCAN, and wasn't made self-consistent. Fitted to the screening in the random-phase approximation on r²SCAN's bands, its inverse range is 1.15 Å⁻¹.", "The search can still miss a lower structure. In 91 settled defects of a random sample, twelve further random starting structures at each charge that they held lowered the least energy at some Fermi level by over 0.1 eV in 11, in r²SCAN's first supercell. The median of those falls was 0.4 eV (17% of the gap), and the largest 1.9 eV. Counting unstable charges too, 27 of 424 states fell by over 0.1 eV. This record's search had one more round than was tested there, and how often that still misses a structure wasn't measured.", "At a charge of 0, the search's last stage replaced its earlier state, for a gain of under 0.5 eV. That earlier state could still be the lower in a larger supercell or a hybrid.", "To scale any error here, 0.1 eV is 9.1% of this crystal's gap in HSE06. The tests and other runs of ours that the methods' notes cite mostly used earlier builds of the programs."], "on r²SCAN+rVV10": ["Aligned by the mean electrostatic potential, HSE06's valence-band top lies 0.23 eV below r²SCAN+rVV10's, and its conduction-band bottom 0.13 eV above r²SCAN+rVV10's, whose gap is 0.73 eV with the supercell's settings. Unless it is said below, a deep level stays put while those edges move, so its depth changes by that edge's shift.", "With r²SCAN+rVV10, VASP also relaxed the states that are stable or nearly so in a larger supercell, of 96 atoms whose images lie 15.0 Å apart, and corrected them likewise. That changed their energies by −0.01 eV at +2, +0.08 eV at +1, +0.14 eV at 0, +0.13 eV at −1 and +0.24 eV at −2. In that cell they and the perfect crystal were last relaxed with four k-points in place of one, which by itself changed their energies by up to 0.12 eV. The results include those changes, while the structures and the relaxation that follows a capture are the first cell's. Any other charge takes the change of the nearest one that was repeated. Counting from the valence-band top, the first cell alone gave (+2/0) at 0.71 eV; (0/−2) at 0.93 eV. A still larger cell might move (−1/−2) by up to as much again, either way.", "The level (+2/0) takes more than one electron at once (negative U), and there the charge +1 lies 0.24 eV higher.", "At a charge of +2, it has 4 Sb at 2.64 to 2.67 Å and 1 Ga at 2.76 Å, and one Ga atom has moved 2.7 Å away from it. At a charge of 0, it has 1 Ga at 2.34 Å and 2 Sb at 2.60 to 2.67 Å. At a charge of −1, with one unpaired electron and 51% of the atoms' spin on one Sb and one Si, it has 1 Ga at 2.36 Å, 2 Al at 2.56 Å and 1 Sb at 2.67 Å, and one Sb atom has moved 1.5 Å away from it, and two Sb have formed a bond of 3.21 Å. At a charge of −2, it has 2 Ga at 2.36 to 2.45 Å and 2 Al at 2.46 Å, and one Sb atom has moved 2.9 Å away from it, and two Sb have formed a bond of 2.90 Å.", "At a charge of 0 the defect can capture a hole from the valence-band top, which frees 0.55 eV. The atoms then move, by 11.1 amu^½ Å in mass-weighted distance, and give 0.29 eV to phonons, so the emission peaks at 0.26 eV. By the forces that set off that motion, the phonons' mean energy is 19 meV. That makes the band 0.17 eV wide at half its height in the cold, and 0.29 eV at 300 K. The two states' parabolas cross 0.06 eV up, which is the classical barrier to capture without light. Any error in HSE06's gap passes into these energies. This capture is at the level (+1/0), 0.55 eV above the valence-band top and 0.54 eV below the conduction-band bottom. That isn't among the levels above, since the state at a charge of +1 misses being stable by 0.24 eV where it comes nearest. In that state, with one unpaired electron and 37% of the atoms' spin on one Si, it has 2 Al at 2.65 to 2.71 Å, 2 Ga at 2.72 to 2.82 Å and 5 Sb at 2.97 to 3.22 Å. Stiff modes rule the phonons' mean energy, and far softer ones the atoms' motion, so that Huang–Rhys factor can't be trusted. By these energies so much of what the capture frees goes to phonons that it would hardly give light, so its peak and width are only for information. In our tests of an earlier version of this method in GaN, emission peaks were 0.15 to 0.9 eV too low, or 4 to 26% of its gap.", "That near the conduction-band bottom, and at so high a charge, (−1/−2) may not lie in the gap at all, given the error of the correction for the cell's size.", "With the Fermi level at the valence-band top, the formation energy is 3.52 eV at a charge of +4 and 2.98 eV at +3. By these runs those charges are never stable, and in a larger cell the defect may not keep them.", "The level (−1/−2) lies inside r²SCAN's own conduction band, and would leave the gap if it moved with that edge to HSE06's. The charge −1 is stable by only 0.02 eV, which is within this method's error, so it may not be stable at all.", "The chemical potentials rest on energies at 0 K in r²SCAN+rVV10, by our DFT code, of the elements, the host and any competing phases, each relaxed within its symmetry and searched for lower magnetic states in small cells. Those phases were picked from lists of known and predicted crystals by earlier calculations and learned potentials' estimates, so one may have been missed. Unmeasured cells that seem to be only the host with a little of the guest weren't counted."], "on HSE06": ["Our DFT code then relaxed the perfect cell and nine of the defect's structures in HSE06, on the same lattice but without dispersion forces. The perfect cell's atoms moved by up to 0.01 Å, which gained 0.00 eV, and the defect's structures were given the same moves beforehand. The valence-band top and the gap of 1.09 eV are HSE06's by our DFT code for the crystal's own cell, whose atoms were relaxed likewise, but on a k-mesh and with its symmetry kept. That hardly changed the gap.", "At each structure's end our DFT code searched for a lower electronic state, with the net spin free. The atoms were held in that search, so it can miss a state that is lower only once they have moved. For the states that count it found none more than 0.03 eV lower.", "Last, this hybrid relaxed the defect straight from each supplied structure. At +2 and −2 that gave the state that counts, whose gain on relaxing is from there.", "With r²SCAN+rVV10, VASP also relaxed the states that are stable or nearly so in a larger supercell, of 96 atoms whose images lie 15.0 Å apart, and corrected them likewise. That changed their energies by −0.01 eV at +2, +0.08 eV at +1, +0.14 eV at 0, +0.13 eV at −1 and +0.24 eV at −2. In that cell they and the perfect crystal were last relaxed with four k-points in place of one, which by itself changed their energies by up to 0.12 eV. HSE06 wasn't run in that cell, and its energies at those charges are given the same changes. A still larger cell might move a level by up to as much again, either way. Any other charge takes the change of the nearest one that was repeated.", "As the Fermi level rises through the gap, the defect's charge goes from +2 to 0, then −2. (+2/0) lies 0.77 eV above the valence-band top and 0.32 eV below the conduction-band bottom. It takes more than one electron at once (negative U), and there the charge +1 lies 0.28 eV higher by a hydrogen-like estimate. (0/−2) lies 1.00 eV above the valence-band top and 0.09 eV below the conduction-band bottom. It takes more than one electron at once, but there the charge −1 lies 0.03 eV higher, so near that a negative U isn't shown.", "Counting from the valence-band top, the study from r²SCAN+rVV10's energies, in the same gap, has (+2/0) at 0.79 eV; (0/−1) at 0.96 eV; (−1/−2) at 1.00 eV.", "At a charge of +2, it has 4 Sb at 2.62 to 2.66 Å and 1 Ga at 2.77 Å, and one Ga atom has moved 2.7 Å away from it. At a charge of 0, it has 1 Ga at 2.34 Å and 2 Sb at 2.59 to 2.66 Å. At a charge of −2, it has 2 Ga at 2.37 to 2.45 Å and 2 Al at 2.46 Å, and one Sb atom has moved 2.9 Å away from it, and two Sb have formed a bond of 2.88 Å.", "The defect's own relaxation in HSE06 gained 0.01 eV at +4, 0.01 eV at +3, 0.01 eV at +2, 0.00 eV at +1, 0.02 eV at 0, 0.01 eV at −1 and 0.01 eV at −2.", "That near the conduction-band bottom, and at so high a charge, (0/−2) may not lie in the gap at all, given the error of the correction for the cell's size."], "on DD-RSH-CAM": ["Our DFT code then relaxed the perfect cell and nine of the defect's structures in DD-RSH-CAM, on the same lattice but without dispersion forces. The perfect cell's atoms moved by up to 0.02 Å, which gained 0.02 eV, and the defect's structures were given the same moves beforehand. The valence-band top and the gap of 1.16 eV are DD-RSH-CAM's by our DFT code for the crystal's own cell, whose atoms were relaxed likewise, but on a k-mesh and with its symmetry kept. That narrowed the gap by 0.01 eV. DD-RSH-CAM's share of exact exchange falls from 100% at short range to 8% at long range, which is the inverse of the crystal's electronic permittivity, and is half way between at 0.4 Å.", "At each structure's end our DFT code searched for a lower electronic state, with the net spin free. The atoms were held in that search, so it can miss a state that is lower only once they have moved. For the states that count it found none more than 0.03 eV lower.", "Last, this hybrid relaxed the defect straight from each supplied structure. At +2 and −2 that gave the state that counts, whose gain on relaxing is from there.", "With r²SCAN+rVV10, VASP also relaxed the states that are stable or nearly so in a larger supercell, of 96 atoms whose images lie 15.0 Å apart, and corrected them likewise. That changed their energies by −0.01 eV at +2, +0.08 eV at +1, +0.14 eV at 0, +0.13 eV at −1 and +0.24 eV at −2. In that cell they and the perfect crystal were last relaxed with four k-points in place of one, which by itself changed their energies by up to 0.12 eV. DD-RSH-CAM wasn't run in that cell, and its energies at those charges are given the same changes. A still larger cell might move a level by up to as much again, either way. Any other charge takes the change of the nearest one that was repeated.", "As the Fermi level rises through the gap, the defect's charge goes from +2 to 0, then −2. (+2/0) lies 0.80 eV above the valence-band top and 0.36 eV below the conduction-band bottom. It takes more than one electron at once (negative U), and there the charge +1 lies 0.19 eV higher. (0/−2) lies 1.00 eV above the valence-band top and 0.16 eV below the conduction-band bottom. It takes more than one electron at once, but there the charge −1 lies 0.03 eV higher, so near that a negative U isn't shown.", "Counting from the valence-band top, the study from r²SCAN+rVV10's energies, in HSE06's gap of 1.1 eV, has (+2/0) at 0.79 eV; (0/−1) at 0.96 eV; (−1/−2) at 1.00 eV. That puts (+2/0) 0.30 eV, (0/−1) 0.13 eV and (−1/−2) 0.09 eV below HSE06's conduction-band bottom.", "At a charge of +2, it has 4 Sb at 2.62 to 2.66 Å and 1 Ga at 2.77 Å, and one Ga atom has moved 2.7 Å away from it. At a charge of 0, it has 1 Ga at 2.35 Å and 2 Sb at 2.59 to 2.66 Å. At a charge of −2, it has 2 Ga at 2.37 to 2.46 Å and 2 Al at 2.46 Å, and one Sb atom has moved 2.9 Å away from it, and two Sb have formed a bond of 2.89 Å.", "The defect's own relaxation in DD-RSH-CAM gained 0.01 eV at +4, 0.01 eV at +3, 0.02 eV at +2, 0.01 eV at +1, 0.01 eV at 0, 0.01 eV at −1 and 0.01 eV at −2.", "The following capture's numbers are only for information, and aren't settled, since one of its two states isn't counted as stable. At a charge of 0 the defect can capture a hole from the valence-band top, which frees 0.61 eV. The atoms then move, by 11.1 amu^½ Å in mass-weighted distance, and give 0.39 eV to phonons, so the emission peaks at 0.22 eV. By the forces that set off that motion, the phonons' mean energy is 19 meV, and so the Huang–Rhys factor is 20. That makes the band 0.20 eV wide at half its height in the cold, and 0.34 eV at 300 K. The two states' parabolas cross 0.03 eV up, which is the classical barrier to capture without light. Any error in DD-RSH-CAM's gap passes into these energies. This capture is at the level (+1/0), 0.61 eV above the valence-band top and 0.55 eV below the conduction-band bottom. That isn't among the levels above, since the state at a charge of +1 misses being stable by 0.19 eV where it comes nearest. In that state, with one unpaired electron, it has 2 Al at 2.65 to 2.71 Å, 2 Ga at 2.73 to 2.83 Å and 4 Sb at 2.97 to 3.09 Å.", "That near the conduction-band bottom, and at so high a charge, (0/−2) may not lie in the gap at all, given the error of the correction for the cell's size."]}, "run_times": ["HSE06 single point, with a search for lower states, in our DFT code (48 atoms): 128 s on 8 vCPUs (AMD EPYC).", "HSE06 relaxation, with a search for lower states, in our DFT code, 8 runs (48 to 49 atoms): 73 to 607 s each on 8 vCPUs (AMD EPYC, Intel Xeon).", "HSE06 band edges of the host in our DFT code (4 atoms): 7 s on 16 vCPUs (AMD EPYC).", "HSE06 relaxation of the host's own cell in our DFT code (4 atoms): 20 s on 8 vCPUs (Intel Xeon).", "HSE06 band edges of the host in our DFT code (4 atoms): 28 s on 8 vCPUs (Intel Xeon).", "DD-RSH-CAM single point, with a search for lower states, in our DFT code, 2 runs (48 to 49 atoms): 149 to 201 s each on 8 vCPUs (AMD EPYC).", "DD-RSH-CAM relaxation, with a search for lower states, in our DFT code, 9 runs (48 to 49 atoms): 109 to 630 s each on 8 vCPUs (AMD EPYC, Intel Xeon).", "DD-RSH-CAM band edges of the host in our DFT code (4 atoms): 7 s on 16 vCPUs (AMD EPYC).", "DD-RSH-CAM relaxation of the host's own cell in our DFT code (4 atoms): 11 s on 8 vCPUs (AMD EPYC).", "DD-RSH-CAM band edges of the host in our DFT code (4 atoms): 43 s on 8 vCPUs (Intel Xeon).", "HSE06 relaxation, with a search for lower states, in our DFT code, 2 runs (49 atoms): 14 to 21 s each on one H100.", "DD-RSH-CAM relaxation, with a search for lower states, in our DFT code, 2 runs (49 atoms): 19 to 24 s each on one H100.", "HSE06 single point of a reference in our DFT code (2 atoms): 7 s on 8 vCPUs (AMD EPYC).", "r²SCAN+rVV10 single point, with a search for lower states, in our DFT code, 5 runs (48 to 49 atoms): 35 to 70 s each on 8 vCPUs (AMD EPYC, AMD EPYC 9755).", "r²SCAN+rVV10 single point of a reference in our DFT code (2 atoms): 5 s on 8 vCPUs (AMD EPYC).", "G₀W₀ of the host in our DFT code (4 atoms): 18 s on 16 vCPUs (Intel Xeon).", "G₀W₀ of a doped supercell in our DFT code, 2 runs (49 atoms): 124 to 371 s each on 16 vCPUs (AMD EPYC 9755, Intel Xeon)."]}